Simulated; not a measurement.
{"formula": "Rb2NpO2Cl4", "space_group": "C2/m", "property": "refractive index and optical absorption", "method": {"name": "r²SCAN+rVV10 by independent particles, moved to HSE06's gap, without excitons, local fields, phonons or spin–orbit coupling", "program": "dft", "known_error": "We have no test on magnets, and in our tests on 54 other crystals with direct gaps over 1.2 eV, it missed the refractive index measured below the gap by 3% on average."}, "notes": ["Spin–orbit coupling, which is left out, splits a partly filled f shell, and may change the gap and this spectrum markedly.", "The onsets share the error of HSE06's gap. We have no test on such magnets, and in our tests on four magnetic dioxides of actinides HSE06 missed the measured gap by 0.3 eV on average.", "Coordinates of k are in the reciprocal axes of the conventional cell.", "The remaining notes are on the crystal's structure and ground state.", "A partly filled 5f shell has several states in r²SCAN, and a calculation can end in one that is up to 0.1 eV per atom above the lowest, with another gap and another ranking of the magnetic orders.", "The ground state's moments on neptunium are the spins alone, without the orbital moments that spin–orbit coupling brings. The real moments on neptunium, and their order, may be quite different, or they may vanish.", "r²SCAN puts the filled 5f levels of neptunium too high and the empty ones too low, so the real gap may be much wider than r²SCAN's, as it was by 1.5 to 2 eV in our tests of three dioxides.", "With spin–orbit coupling a gap in r²SCAN+rVV10 is usually too narrow, so it needn't be nearer the real one than the gap without.", "r²SCAN+rVV10 can choose the wrong magnetic order, or give one to a crystal that really has none."], "caution": "Some of these results are doubtful; see the notes after them.", "structure": {"cell": {"a": 11.31, "b": 7.43, "c": 5.553, "beta": 100.54}, "sites": [["Rb", "4i", 0.3349, 0, 0.683], ["Np", "2a", 0, 0, 0], ["O", "4i", 0.1227, 0, 0.2462], ["Cl", "8j", 0.1054, 0.2587, 0.7886]], "relaxed_in": "r²SCAN+rVV10", "starting_structure": "a calculated one, made by putting other elements into a structure from the Materials Project or the Crystallography Open Database and relaxing it with the learned potential PET-OMat"}, "values": {"refractive_index_at_long_wavelengths": 1.72, "electronic_permittivity": 2.96, "refractive_index_at_589_nm": 1.75, "refractive_index_at_589_nm_by_polarisation": {"at 41° from c": 1.73, "at 31° from a": 1.75, "along b": 1.78}, "birefringence_at_long_wavelengths": 0.031, "birefringence_at_589_nm": 0.05, "abbe_number": 33, "onset_of_direct_absorption_at_1_per_μm_eV": 4.45, "onset_above_band_gap_eV": 1.14, "onset_of_direct_absorption_at_10_per_μm_eV": 4.54, "direct_absorption_at_589_nm_per_μm": 0, "efficiency_of_an_ideal_solar_cell_0.5_μm_thick_by_direct_absorption_percent": 0.0}, "ground_state": {"method": "r²SCAN+rVV10", "program": "dft", "energy_above_hull_meV_per_atom": 0, "magnetic_order": "ferromagnetic", "kind_of_order_is_decided_in_this_method": false}, "notes_on_the_results": {"notes": ["Every transition is moved up by 2.07 eV, which makes the least direct gap 3.37 eV, as in HSE06. The band gap in HSE06 is 3.31 eV, and without phonons nothing is absorbed between the two.", "The transition across r²SCAN+rVV10's least direct gap, at the zone-boundary point k = (0.5, 0.5, 0), is forbidden or nearly so: its Kane energy 2|p|²/m is under 0.01 eV. No transition at that point up to 3.0 eV higher has a mean Kane energy of 1 eV.", "Direct absorption that is under 1 per μm, but can still matter in a thick piece, begins at the least direct gap of 3.37 eV.", "Some polarisation reaches 1 per μm at 4.44 eV, and at 4.65 eV all of them do, a spread of 0.22 eV. The first polarisation lies along b and the last at 49° from c, 90° apart.", "Up to 10 eV, the mean ε₂, smoothed by 0.1 eV, has 6 peaks, of which the lowest in energy and the most prominent are 1.4 at 4.7 eV, 1.6 at 5.1 eV, 1.6 at 6.0 eV and 2.5 at 9.3 eV.", "The shift exceeds the gap that it corrects, so the strength of the absorption near the edge is uncertain. Where that absorption is strong, the index is uncertain too, even at long wavelengths. In a magnet one shift for all transitions is crude, and those within an ion's own shell, which colour many such crystals, are missing. With Np, spin–orbit coupling could lower the edge by anything from almost nothing to about 1.2 eV, and no value from this spectrum is corrected for that. If p, d or f levels of Np form a band edge, spin–orbit coupling mixes them, which can brighten a weak or forbidden transition, though not one that parity forbids, and can shrink the spread between polarisations. r²SCAN+rVV10 misplaces the f levels of Np, so the transitions from or to them are unreliable.", "The remaining notes are on the crystal's structure and ground state.", "The magnetic order is undecided, since the lowest states are too close to rank with confidence.", "The gap depends on the order: in r²SCAN+rVV10 and on the same k-points, another state, with opposed spins and no net moment, has a gap that is 0.08 eV wider."]}, "run_times": {"this_property": ["HSE06 single point with band energies, 2 runs (9 atoms, 36 k-points, bands at 9 k-points, spin-polarised): 2.4 to 7.6 min each on 16 vCPUs.", "PBEsol+U single point, 2 runs (9 atoms, 12 k-points, spin-polarised): 9 to 11 s each on 4 vCPUs (Intel Xeon).", "PBEsol+U search for the lowest filling of the orbitals (9 atoms, 12 k-points, spin-polarised, light settings): 40 s on 4 vCPUs (Intel Xeon).", "r²SCAN+rVV10 single point with independent-particle optics, 2 runs (9 atoms, 252 k-points, spin-polarised): 22 s (1 k-point for the optics, 27 empty bands) and 3.5 min (55 empty bands, k·p interpolation between the k-points) on 16 vCPUs.", "Together these used 3.8 vCPU-hours."]}}